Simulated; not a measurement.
{"formula": "Mn2PtSb6", "space_group": "P-31m", "property": "Bader charges", "method": {"name": "r²SCAN, with Bader's analysis of the density", "program": "our DFT code", "known_error": "In our tests on over 100 crystals, our DFT code's and VASP's mean charges of an element differed by 0.01 e in the median, and by about 0.3 e at most, in perchlorates, where our DFT code's match a calculation with all the electrons."}, "notes": ["A Bader charge is not an oxidation state: in a salt it's usually smaller, and in an alloy it also counts how the atoms share the space.", "Our own script averages the atoms' charges, and gives any maximum of the density on a bond between two like atoms of a non-metal or metalloid to those atoms.", "Electrons between the atoms, as in an electride, count as an atom's unless the density has a maximum there.", "The values leave out spin–orbit coupling.", "The remaining notes are on the crystal's structure and ground state.", "r²SCAN can give a metal moments that are too large, or that the real one lacks, and can choose the wrong order."], "structure": {"cell": {"a": 6.813, "c": 5.404}, "sites": [["Mn", "2c", "1/3", "2/3", 0], ["Pt", "1b", 0, 0, 0.5], ["Sb", "6k", 0.3595, 0, 0.283]], "relaxed_in": "r²SCAN", "starting_structure": "a calculated one from the Alexandria database"}, "values": {"mean_charges_e": {"Mn": 0.49, "Pt": -0.79, "Sb": -0.03}, "mean_basin_volumes_Å3": {"Mn": 13.5, "Pt": 24.8, "Sb": 27.6}}, "ground_state": {"method": "r²SCAN", "program": "our DFT code", "energy_above_hull_meV_per_atom": 137, "magnetic_order": "antiferromagnetic"}, "run_times": {"this_property": ["Our DFT code, r²SCAN single point with Bader charges (18 atoms, 320 k-points, spin-polarised): 48 s on 16 vCPUs (AMD EPYC)."]}}